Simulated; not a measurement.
{"formula": "VO", "space_group": "Fm-3m", "property": "relaxed structure and ground state", "method": {"name": "PBEsol", "program": "VASP 6.6.1", "in_general": "The crystal is relaxed with density functional theory in VASP, a plane-wave PAW code, using PBEsol, a GGA functional, with spin. DFT starts from a learned potential's guess (PET-MAD or PET-OMat) where that lies near the starting structure, and from the starting structure too where the guess goes far. A few collinear magnetic orders are tried wherever a moment survives, and the relaxation keeps the starting symmetry unless such an order lowers it. All this is at 0 K, for perfectly ordered crystals, without zero-point energy, spin–orbit coupling, a Hubbard U or long-range dispersion forces. VASP gives the energies, forces and stresses, and our own optimiser moves the atoms and the cell, with the stress corrected for the finite cutoff.", "caveats": ["The ground state's runs didn't search the filling of the open d or f shell, so a state of lower energy, perhaps with a gap, may have been missed.", "Real VO has many of both its V and its O sites empty. This is the ideal structure, with none empty."]}, "values": {"volume_Å3_per_atom": 9.18, "density_g_per_cm3": 6.06, "formation_energy_eV_per_atom": -1.66, "band_gap_eV": 0.0, "magnetic_order": "antiferromagnetic", "net_spin_moment_μB_per_formula_unit": 0.0, "largest_atomic_spin_moment_μB": 1.52}, "structure": {"cell": {"a": 4.187}, "sites": [["V", "4a", 0, 0, 0], ["O", "4b", 0.5, 0.5, 0.5]], "relaxed_in": "PBEsol", "starting_structure": "a calculated one from the Materials Project", "before_relaxation": {"space_group": "Fm-3m", "cell": {"a": 4.419}, "sites": [["V", "4a", 0, 0, 0], ["O", "4b", 0.5, 0.5, 0.5]]}}, "notes_on_the_results": {"notes": ["Relaxed VO: space group Fm-3m, 2 atoms in the primitive cell, 9.18 Å³ per atom, 6.06 g/cm³", "Neighbours: V has 6 O at 2.09 Å [VO₆ octahedron]. O has 6 V at 2.09 Å. The shortest V–V distance is 2.96 Å.", "Formation energy: −1.660 eV per atom, from bcc V (space group Im-3m) and O₂ molecules.", "Magnetism: antiferromagnetic, with no net moment. Spins are opposed in 2/3 of the V–V pairs at 2.96 Å and in none at 4.19 Å. The spins form alternating (100) layers, 2.1 Å apart. The pairs that O bridges at over 140° are V–O–V at 4.19 Å (180°), all parallel. The moments within atomic spheres, whose radii are about 0.4 of each atom's shortest bond and so grow with it, are V ±1.52 μB.", "This is the lowest state found from five collinear starts. On the structure relaxed from parallel spins, rougher runs with fewer k-points give the states these energies in meV per V, by the share of V–V pairs that are opposed: this order (2/3 at 2.92 Å and none at 4.13 Å), −184; parallel (0.5 μB on V), −10.4; half at 2.92 Å and all at 4.13 Å (1.0 μB on V), −3.7; no moments, 0. With each relaxed and with the full k-points, this state lies 210 meV per V below the state without moments.", "Band gap (PBEsol): none, so it is a metal. The density of states at the Fermi level, averaged over about 0.1 eV, is 0.54 per eV per atom."]}, "run_times": {"this_calculation": ["The learned potential PET-OMat, first guess at the structure, which DFT may not use (2 atoms): 6 s on 4 vCPUs (AMD EPYC).", "VASP, PBEsol single point, 9 runs: from 5 s (2 atoms, 1,024 k-points, light settings) to 81 s (2 atoms, 18×18×18 k-mesh, spin-polarised) on 16 vCPUs, summing to 3.5 min.", "The learned potential PET-OMat, finite-difference Hessian to precondition DFT's relaxation, 9 runs: from 7 s to 11 s (both of those: 2 atoms) on 4 vCPUs, summing to 77 s.", "VASP, PBEsol relaxation, 11 runs: from 21 s (2 atoms, 18×18×18 k-mesh, 3 steps) to 2.8 min (4 atoms, 2,916 k-points, spin-polarised, 3 steps) on 16 vCPUs, summing to 17 min.", "VASP, PBEsol single point with band energies (4 atoms, 2,916 k-points, bands at 288 k-points, spin-polarised): 79 s on 16 vCPUs (AMD EPYC).", "Together these used 5.9 vCPU-hours."]}}